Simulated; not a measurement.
{"formula": "BaSr4Fe5O15", "space_group": "Cmmm", "property": "magnetic moments under pressure", "method": {"name": "r²SCAN+U (U = 2.5 eV on Fe), from cells of slightly less and more volume with the shape and atoms relaxed, at 0 K", "program": "dft", "known_error": "In our tests of r²SCAN on three strongly magnetic metals, the net moment's fall with pressure was within 12% of the measured one in two of them, but three times too small in YFe₂, and in 29 crystals whose d ln m/d ln V was 1 or more, another meta-GGA found no magnetic order in half, and typically differed by a factor of two in the rest."}, "notes": ["The remaining notes are on the crystal's structure and ground state.", "r²SCAN+U can choose the wrong magnetic order, or give one to a crystal that really has none."], "caution": "The crystal's structure or ground state is in some doubt; see the notes after the results.", "structure": {"cell": {"a": 5.481, "b": 27.391, "c": 3.87}, "sites": [["Ba", "2a", 0, 0, 0], ["Sr", "4i", 0, 0.2005, 0], ["Sr", "4i", 0, 0.3989, 0], ["Fe", "2c", 0.5, 0, 0.5], ["Fe", "4j", 0, 0.1014, 0.5], ["Fe", "4j", 0, 0.2996, 0.5], ["O", "2b", 0.5, 0, 0], ["O", "4f", 0.25, 0.25, 0.5], ["O", "4i", 0, 0.1028, 0], ["O", "4i", 0, 0.2995, 0], ["O", "8q", 0.2453, 0.4478, 0.5], ["O", "8q", 0.2497, 0.3489, 0.5]], "relaxed_in": "r²SCAN+U (U = 2.5 eV on Fe)", "starting_structure": "a calculated one from the Materials Project"}, "values": {"log_moment_slope_with_log_volume": 0.27, "hydrostatic_bulk_modulus_GPa": 160}, "ground_state": {"method": "r²SCAN+U", "program": "dft", "energy_above_hull_meV_per_atom": 12, "magnetic_order": "ferromagnetic"}, "notes_on_the_results": {"notes": ["With 2% less and more volume (steps of 0.02 in ln V), and the shape and atoms relaxed, in the same magnetic order, the pressure changes by +3.36 and −3.05 GPa, which is a bulk modulus of 160 GPa. Each 1% of volume changes a by 0.33%, b by 0.33% and c by 0.34%.", "The integral of the spin density's size, which is 0.86 μB per atom, changes by −0.51% when squeezed and by +0.56% when stretched, so d ln m/d ln V is 0.27. The net moment changes by −0.001 and +0.019 μB per formula unit.", "The remaining notes are on the crystal's structure and ground state.", "The crystal's relaxation began in space group Immm with 50 atoms in the primitive cell, and ended within 0.03 Å of the higher symmetry of space group Cmmm.", "The crystal comes out as a metal with its U, which suits insulators: a U favours moments, and an order of charges or orbitals that would open a gap can be missed."]}, "run_times": {"this_property": ["r²SCAN+U relaxation in a fixed cell, 6 runs (50 atoms, 160 k-points, spin-polarised): from 1.8 min (1 step) to 7.2 min (4 steps) on 16 vCPUs (Intel Xeon), summing to 27 min."]}}